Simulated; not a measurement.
{"formula": "Sc3Ru3Ge2Si", "space_group": "P-62m", "property": "optical response and colour of a metal", "method": {"name": "r²SCAN", "program": "dft", "known_error": "In our tests on 21 metals, its reflectance near 633 nm missed the measured one by 4 percentage points in the median, but by 19 to 28 in copper, TiN and AuAl₂, and in an earlier test by 38 in VN."}, "notes": ["The spectrum is that of independent particles, without local fields or spin–orbit coupling. The free electrons' damping isn't calculated, but taken as 0.1 eV. The transitions between bands are smeared by 0.1 eV, and their lifetimes, which would smooth peaks and dips, are left out.", "A reflectance is a flat surface's at normal incidence, and the colour is that of its mirror reflection in daylight. They and ε are means over polarisations. The film is free-standing and has that mean ε, and the sunlight is AM1.5G. The sphere is far smaller than the wavelength, and a value for a range is a mean over photon energy. The dip is the lowest clear local minimum from 390 to 750 nm, and its place is only rough.", "The lowest plasmon is taken as the first energy at which ε₁ rises through zero with an ε₂ under 2, or under 5 if that zero is sharp. The strongest peak of energy loss can lie far higher. Over 8 eV ε₁ often grazes zero, so the plasmon can be many eV wide, and another zero could have counted. Its energy hasn't been tested against measurement."], "caution": "Some of these results are doubtful; see the notes after them.", "values": {"unscreened_plasma_energy_of_free_electrons_eV": 2.72, "least_unscreened_plasma_energy_over_polarisations_eV": 0.7, "polarisation_of_plasmon_and_onset": "along c", "lowest_plasmon_eV": 19.2, "interband_onset_eV": null, "reflectance_percent": {"450 nm": 48, "550 nm": 49, "633 nm": 57, "650 nm": 58}, "permittivity_at_633_nm": {"ε1": 7.2, "ε2": 24}, "dip_in_reflectance": {"wavelength_nm": 520, "reflectance_percent": 47}, "interband_ε2": {"0.5 eV": 2.6, "0.75 eV": 5.7, "1 eV": 28, "1.25 eV": 21, "1.5 eV": 22, "2 eV": 22, "3 eV": 21, "5 eV": 9.4}, "colour_CIELAB": {"L*": 76, "a*": 5, "b*": 2, "C*": 6}, "sunlight_absorbed_by_an_opaque_piece_percent": 46, "daylight_through_a_10_nm_film_percent": 24, "width_of_hyperbolic_range_eV": 0.27, "absorption_of_a_small_sphere_in_water_um2_per_um3": {"400 to 700 nm": 11, "700 to 1350 nm": 2.4}, "mean_interband_ε2_from_800_to_2500_nm": 17}, "structure": {"cell": {"a": 6.964, "c": 3.374}, "sites": [["Sc", "3f", 0.3972, 0, 0], ["Ru", "3g", 0.7533, 0, 0.5], ["Ge", "2d", "1/3", "2/3", 0.5], ["Si", "1a", 0, 0, 0]], "relaxed_in": "r²SCAN", "starting_structure": "a calculated one from the Open Quantum Materials Database"}, "ground_state": {"method": "r²SCAN", "program": "dft", "energy_above_hull_meV_per_atom": 0, "magnetic_order": "none"}, "notes_on_the_results": {"notes": ["The free electrons' plasma energy is 2.72 eV (0.7 across c and 4.6 along c). The plasmon is given for light polarised along c, where the crystal conducts best. That polarisation's ε₁ first rises through zero at 0.67 eV, but with an ε₂ of 17 that is too damped to count as a plasmon. The lowest zero that is sharp, or has little loss, is the plasmon at 19.20 eV.", "Up to 8 eV, the mean ε₂ of the transitions between bands has local peaks of 30 at 1.1 eV, 26 at 1.8 eV and 23 at 3.2 eV. For light polarised along c, the ε₂ of the transitions between bands is already over 1 at 0.3 eV, the lowest energy that is looked at, so no onset is given. A clear window, in which it stays under 1 just above the plasmon, is looked for only where the plasmon lies under 5 eV.", "At 633 nm, by axis, ε is 15 + 27i across c and −9.0 + 16i along c. Depending on the polarisation, it reflects 54% across c and 63% along c, a contrast of 10 points by the unrounded values.", "The absorption of a small sphere of it in water has no strong, clear peak between 0.5 and 5 eV, but rises to 60 μm² per μm³ by 5 eV. The sphere's plasmon needs ε₁ near −3.5 and a small ε₂.", "From 0.3 eV, the lowest energy that is looked at, to 0.57 eV the crystal is hyperbolic: ε₁ is negative for one polarisation and positive for another, and in both larger in size than ε₂. The loss matters least at 0.36 eV, where ε is 18 + 2.8i across c and −117 + 48i along c. Its upper end is set by the negative ε₁, and just beyond it ε is −18 + 19i along c.", "Its free electrons move almost only along one direction. Such a metal often opens a gap by a Peierls distortion, which needs a larger cell or less symmetry than the relaxation allows."]}, "run_times": {"this_property": ["r²SCAN single point with independent-particle optics (9 atoms, 637 k-points, 74 empty bands): 56 min on 4 vCPUs (AMD EPYC)."]}}